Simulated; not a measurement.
{"formula": "V2O3F3", "space_group": "P1", "property": "electric field gradients and quadrupole couplings", "method": {"name": "r²SCAN+U (U = 1 eV on V)", "program": "dft", "known_error": "In our tests on 74 crystals, none a known magnet or with a U, 83 quadrupole couplings lay typically 10% from the measured ones, but small ones can be far off, and in four salts with nearly degenerate d orbitals Fe's Mössbauer splittings were mostly 1.6 to 3 times too large."}, "notes": ["The gradients are for atoms at rest. Vzz is the tensor's principal value of largest size. A coupling is the size of eQVzz/h, for the isotope's tabulated quadrupole moment Q (Stone, IAEA, INDC(NDS)-0833, 2021). A site's number counts its element's sites in the structure's order.", "The gradients are those of the magnetic state, whose order, uneven filling of the orbitals or slight distortion can give a site a gradient or an asymmetry that the structure's symmetry forbids. Where it makes a site's atoms differ, the largest is given. An NQR line leaves out the hyperfine field of that order, which would split it.", "The remaining notes are on the crystal's structure and ground state.", "Another structure of this formula is level with the crystal within the error of learned potentials' estimate, and it wasn't calculated. The estimate rests on a structure that a learned potential relaxed, and DFT didn't.", "r²SCAN+U can choose the wrong magnetic order, or give one to a crystal that really has none.", "A U can give moments to a compound with one d electron that really has none, as it does the metal SrVO₃, and VO₂, whose ions really pair."], "caution": "Some of these results are doubtful; see the notes after them.", "structure": {"cell": {"a": 5.119, "b": 5.248, "c": 12.581, "alpha": 88.72, "beta": 90, "gamma": 61.38}, "sites": [["V", "1a", 0, 0, 0], ["V", "1a", 0.04, 0.9098, 0.4892], ["V", "1a", 0.3174, 0.3083, 0.6552], ["V", "1a", 0.3402, 0.3004, 0.1614], ["V", "1a", 0.641, 0.678, 0.8205], ["V", "1a", 0.7172, 0.5924, 0.3279], ["O", "1a", 0.0875, 0.439, 0.2547], ["O", "1a", 0.1673, 0.0968, 0.0905], ["O", "1a", 0.2781, 0.6387, 0.5655], ["O", "1a", 0.4175, 0.7632, 0.9202], ["O", "1a", 0.465, 0.9462, 0.7325], ["O", "1a", 0.657, 0.1439, 0.0402], ["O", "1a", 0.7862, 0.3059, 0.3977], ["O", "1a", 0.8512, 0.7709, 0.4291], ["O", "1a", 0.9949, 0.4732, 0.7076], ["F", "1a", 0.1211, 0.6199, 0.0575], ["F", "1a", 0.234, 0.1551, 0.5317], ["F", "1a", 0.3019, 0.8379, 0.3706], ["F", "1a", 0.5303, 0.4121, 0.7612], ["F", "1a", 0.5577, 0.5035, 0.201], ["F", "1a", 0.6203, 0.9645, 0.2356], ["F", "1a", 0.7651, 0.1098, 0.5915], ["F", "1a", 0.8975, 0.8073, 0.8717], ["F", "1a", 0.9504, 0.2814, 0.8982]], "relaxed_in": "r²SCAN+U (U = 1 eV on V)", "starting_structure": "a calculated one from the Alexandria database"}, "values": {"sites": {"V1": {"Vzz_1e21_V_per_m2": -5.91, "asymmetry": 0.59, "Vzz_axis": "at 29° to its shortest bond (to O)", "isotope": "51V", "quadrupole_coupling_size_MHz": 7.43, "highest_NQR_line_MHz": 1.53}, "V2": {"Vzz_1e21_V_per_m2": -5.57, "asymmetry": 0.93, "Vzz_axis": "at 47° to its shortest bond (to O)", "isotope": "51V", "quadrupole_coupling_size_MHz": 7.01, "highest_NQR_line_MHz": 1.36}, "V3": {"Vzz_1e21_V_per_m2": -3.97, "asymmetry": 0.87, "Vzz_axis": "at 87° to its shortest bond (to O)", "isotope": "51V", "quadrupole_coupling_size_MHz": 4.99, "highest_NQR_line_MHz": 0.984}, "V4": {"Vzz_1e21_V_per_m2": -2.64, "asymmetry": 0.56, "Vzz_axis": "at 89° to its shortest bond (to O)", "isotope": "51V", "quadrupole_coupling_size_MHz": 3.32, "highest_NQR_line_MHz": 0.689}, "V5": {"Vzz_1e21_V_per_m2": -6.24, "asymmetry": 0.47, "Vzz_axis": "at 27° to its shortest bond (to O)", "isotope": "51V", "quadrupole_coupling_size_MHz": 7.85, "highest_NQR_line_MHz": 1.64}, "V6": {"Vzz_1e21_V_per_m2": 1.47, "asymmetry": 0.89, "Vzz_axis": "at 16° to its shortest bond (to O)", "isotope": "51V", "quadrupole_coupling_size_MHz": 1.85, "highest_NQR_line_MHz": 0.363}, "O1": {"Vzz_1e21_V_per_m2": 1.39, "asymmetry": 0.77, "isotope": "17O", "quadrupole_coupling_size_MHz": 0.861, "highest_NQR_line_MHz": 0.237}, "O2": {"Vzz_1e21_V_per_m2": -4.28, "asymmetry": 0.31, "isotope": "17O", "quadrupole_coupling_size_MHz": 2.65, "highest_NQR_line_MHz": 0.78}, "O3": {"Vzz_1e21_V_per_m2": -3.55, "asymmetry": 0.45, "isotope": "17O", "quadrupole_coupling_size_MHz": 2.19, "highest_NQR_line_MHz": 0.635}, "O4": {"Vzz_1e21_V_per_m2": -3.13, "asymmetry": 0.42, "isotope": "17O", "quadrupole_coupling_size_MHz": 1.94, "highest_NQR_line_MHz": 0.562}, "O5": {"Vzz_1e21_V_per_m2": -4.73, "asymmetry": 0.2, "isotope": "17O", "quadrupole_coupling_size_MHz": 2.93, "highest_NQR_line_MHz": 0.871}, "O6": {"Vzz_1e21_V_per_m2": -3.31, "asymmetry": 0.32, "isotope": "17O", "quadrupole_coupling_size_MHz": 2.05, "highest_NQR_line_MHz": 0.602}, "O7": {"Vzz_1e21_V_per_m2": -0.95, "asymmetry": 0.87, "isotope": "17O", "quadrupole_coupling_size_MHz": 0.59, "highest_NQR_line_MHz": 0.159}, "O8": {"Vzz_1e21_V_per_m2": -4.15, "asymmetry": 0.06, "isotope": "17O", "quadrupole_coupling_size_MHz": 2.57, "highest_NQR_line_MHz": 0.77}, "O9": {"Vzz_1e21_V_per_m2": -0.48, "asymmetry": 0.35, "isotope": "17O", "quadrupole_coupling_size_MHz": 0.299, "highest_NQR_line_MHz": 0.088}, "F1": {"Vzz_1e21_V_per_m2": 13.1, "asymmetry": 0.06}, "F2": {"Vzz_1e21_V_per_m2": 11.0, "asymmetry": 0.29}, "F3": {"Vzz_1e21_V_per_m2": 12.1, "asymmetry": 0.27}, "F4": {"Vzz_1e21_V_per_m2": 13.0, "asymmetry": 0.11}, "F5": {"Vzz_1e21_V_per_m2": 11.1, "asymmetry": 0.26}, "F6": {"Vzz_1e21_V_per_m2": 10.8, "asymmetry": 0.19}, "F7": {"Vzz_1e21_V_per_m2": 11.4, "asymmetry": 0.03}, "F8": {"Vzz_1e21_V_per_m2": 12.0, "asymmetry": 0.09}, "F9": {"Vzz_1e21_V_per_m2": 12.0, "asymmetry": 0.1}}}, "ground_state": {"method": "r²SCAN+U", "program": "dft", "energy_above_hull_meV_per_atom": 8, "magnetic_order": "antiferromagnetic"}, "notes_on_the_results": {"notes": ["By Löwdin's projections, V1's d orbitals hold 3.11 electrons, and dxy + dx²−y² − (dxz + dyz)/2 − dz² is −0.24, with z along the axis of Vzz; V2's d orbitals hold 3.10 electrons, and dxy + dx²−y² − (dxz + dyz)/2 − dz² is −0.20, with z along the axis of Vzz; V5's d orbitals hold 3.12 electrons, and dxy + dx²−y² − (dxz + dyz)/2 − dz² is −0.26, with z along the axis of Vzz. These counts move charge from anions to cations, so they compare only between sites with like neighbours, and to about 0.03 electron. A positive imbalance makes Vzz more positive, but uneven p orbitals, which aren't counted, often outweigh it.", "Where the asymmetry is near 1, Vzz's sign and axis say little.", "The remaining notes are on the crystal's structure and ground state.", "The electrons with a U may settle in several states, and this is the lowest that a search found in this cell."]}, "run_times": {"this_property": ["r²SCAN+U single point with electric field gradients (48 atoms, 96 k-points, spin-polarised): 6.3 min on 16 vCPUs (Intel Xeon).", "r²SCAN+U single point (48 atoms, 96 k-points, spin-polarised): 4.8 min on 16 vCPUs (Intel Xeon).", "Together these used 3.0 vCPU-hours."]}}